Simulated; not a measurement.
{"formula": "YAg3P2S8", "space_group": "C2/c", "property": "infrared spectrum", "method": {"name": "r²SCAN, from the harmonic vibrations at Γ and the Born charges", "program": "dft", "known_error": "In our tests of r²SCAN on 200 measured infrared and Raman lines of 41 crystals, half of the frequencies were within 1.6% and nine in ten within 7%, soft ones worst, but no intensity was compared with a measurement."}, "notes": ["By symmetry, the optical modes are 20Ag + 22Bg, seen in Raman spectra alone; and 19Au + 20Bu, seen in infrared spectra alone.", "Only a few kinds of bond are examined in naming a mode's motion, so it may also stretch others.", "The lines are at their harmonic, transverse frequencies. Stability away from Γ wasn't calculated. Intensities are areas, averaged over directions and for a mole of the formula as it's written. A relative one has the largest as 100, and is null where symmetry forbids the line. Brackets give the direction of the field that is absorbed. Only the main shares of the kinetic energy are given.", "The remaining notes are on the crystal's structure and ground state.", "r²SCAN puts Cu's and Ag's filled d levels too high, so such a compound's gap is typically 0.6 to 1.1 eV too narrow, and can close."], "structure": {"cell": {"a": 17.012, "b": 9.281, "c": 9.454, "beta": 123.32}, "sites": [["Ag", "4e", 0, 0.0681, 0.25], ["Ag", "8f", 0.151, 0.1138, 0.7749], ["Y", "4e", 0, 0.4672, 0.25], ["P", "8f", 0.098, 0.2575, 0.0679], ["S", "8f", 0.0419, 0.3224, 0.5803], ["S", "8f", 0.1251, 0.0527, 0.0235], ["S", "8f", 0.1346, 0.2636, 0.3123], ["S", "8f", 0.1684, 0.4057, 0.0195]], "relaxed_in": "r²SCAN", "starting_structure": "a calculated one from the Materials Project"}, "values": {"infrared_active_lines": 39, "strongest_line_cm-1": 543, "its_intensity_km_per_mol": 845, "total_intensity_km_per_mol": 3889, "highest_polar_longitudinal_frequency_cm-1": 585, "lines": [{"frequency_cm-1": 37, "symmetry": "Bg", "relative_intensity": null, "raman_active": true, "kinetic_energy": "Ag 83%"}, {"frequency_cm-1": 41, "symmetry": "Ag", "relative_intensity": null, "raman_active": true, "kinetic_energy": "Ag 90%"}, {"frequency_cm-1": 42, "symmetry": "Bu (⊥ b)", "relative_intensity": 1, "raman_active": false, "kinetic_energy": "Ag 83%"}, {"frequency_cm-1": 43, "symmetry": "Au (∥ b)", "relative_intensity": 1, "raman_active": false, "kinetic_energy": "Ag 76%, S 18%"}, {"frequency_cm-1": 45, "symmetry": "Ag", "relative_intensity": null, "raman_active": true, "kinetic_energy": "Ag 89%"}, {"frequency_cm-1": 49, "symmetry": "Bu (⊥ b)", "relative_intensity": 1, "raman_active": false, "kinetic_energy": "Ag 59%, S 28%"}, {"frequency_cm-1": 50, "symmetry": "Bg", "relative_intensity": null, "raman_active": true, "kinetic_energy": "Ag 70%, S 25%"}, {"frequency_cm-1": 60, "symmetry": "Bg", "relative_intensity": null, "raman_active": true, "kinetic_energy": "Ag 75%, S 17%"}, {"frequency_cm-1": 60, "symmetry": "Bu (⊥ b)", "relative_intensity": 4, "raman_active": false, "kinetic_energy": "Ag 68%, S 24%"}, {"frequency_cm-1": 62, "symmetry": "Au (∥ b)", "relative_intensity": 1, "raman_active": false, "kinetic_energy": "Ag 82%"}, {"frequency_cm-1": 62, "symmetry": "Ag", "relative_intensity": null, "raman_active": true, "kinetic_energy": "Ag 93%"}, {"frequency_cm-1": 67, "symmetry": "Bg", "relative_intensity": null, "raman_active": true, "kinetic_energy": "Ag 73%, S 15%"}, {"frequency_cm-1": 72, "symmetry": "Ag", "relative_intensity": null, "raman_active": true, "kinetic_energy": "Ag 89%"}, {"frequency_cm-1": 72, "symmetry": "Bu (⊥ b)", "relative_intensity": 0, "raman_active": false, "kinetic_energy": "Ag 76%, S 16%"}, {"frequency_cm-1": 73, "symmetry": "Bg", "relative_intensity": null, "raman_active": true, "kinetic_energy": "Ag 79%"}, {"frequency_cm-1": 76, "symmetry": "Au (∥ b)", "relative_intensity": 0, "raman_active": false, "kinetic_energy": "Ag 95%"}, {"frequency_cm-1": 80, "symmetry": "Bg", "relative_intensity": null, "raman_active": true, "kinetic_energy": "S 44%, Y 39%"}, {"frequency_cm-1": 84, "symmetry": "Au (∥ b)", "relative_intensity": 1, "raman_active": false, "kinetic_energy": "Ag 68%, S 27%"}, {"frequency_cm-1": 90, "symmetry": "Bu (⊥ b)", "relative_intensity": 4, "raman_active": false, "kinetic_energy": "Ag 41%, S 29%, Y 23%"}, {"frequency_cm-1": 101, "symmetry": "Bg", "relative_intensity": null, "raman_active": true, "kinetic_energy": "S 47%, Ag 38%", "motion": "stretches Ag–S"}, {"frequency_cm-1": 104, "symmetry": "Bu (⊥ b)", "relative_intensity": 4, "raman_active": false, "kinetic_energy": "S 52%, Y 24%, Ag 22%"}, {"frequency_cm-1": 104, "symmetry": "Ag", "relative_intensity": null, "raman_active": true, "kinetic_energy": "Y 46%, S 39%"}, {"frequency_cm-1": 104, "symmetry": "Ag", "relative_intensity": null, "raman_active": true, "kinetic_energy": "S 72%, Y 19%"}, {"frequency_cm-1": 106, "symmetry": "Au (∥ b)", "relative_intensity": 5, "raman_active": false, "kinetic_energy": "S 72%, P 20%", "motion": "shifts PS₄ groups"}, {"frequency_cm-1": 108, "symmetry": "Bg", "relative_intensity": null, "raman_active": true, "kinetic_energy": "S 52%, Y 28%"}, {"frequency_cm-1": 115, "symmetry": "Au (∥ b)", "relative_intensity": 0, "raman_active": false, "kinetic_energy": "S 77%", "motion": "turns PS₄ groups"}, {"frequency_cm-1": 121, "symmetry": "Bu (⊥ b)", "relative_intensity": 1, "raman_active": false, "kinetic_energy": "S 72%", "motion": "turns PS₄ groups"}, {"frequency_cm-1": 122, "symmetry": "Bg", "relative_intensity": null, "raman_active": true, "kinetic_energy": "S 68%, Ag 19%"}, {"frequency_cm-1": 123, "symmetry": "Au (∥ b)", "relative_intensity": 13, "raman_active": false, "kinetic_energy": "S 71%"}, {"frequency_cm-1": 133, "symmetry": "Bg", "relative_intensity": null, "raman_active": true, "kinetic_energy": "S 62%, Ag 17%"}, {"frequency_cm-1": 134, "symmetry": "Ag", "relative_intensity": null, "raman_active": true, "kinetic_energy": "S 75%, P 16%", "motion": "shifts PS₄ groups"}, {"frequency_cm-1": 141, "symmetry": "Bu (⊥ b)", "relative_intensity": 16, "raman_active": false, "kinetic_energy": "S 47%, Y 24%, Ag 17%", "motion": "stretches Ag–S"}, {"frequency_cm-1": 153, "symmetry": "Ag", "relative_intensity": null, "raman_active": true, "kinetic_energy": "S 71%, P 22%", "motion": "shifts PS₄ groups"}, {"frequency_cm-1": 154, "symmetry": "Bu (⊥ b)", "relative_intensity": 17, "raman_active": false, "kinetic_energy": "S 39%, Y 34%"}, {"frequency_cm-1": 155, "symmetry": "Ag", "relative_intensity": null, "raman_active": true, "kinetic_energy": "S 77%, P 20%", "motion": "shifts PS₄ groups"}, {"frequency_cm-1": 156, "symmetry": "Bg", "relative_intensity": null, "raman_active": true, "kinetic_energy": "Y 46%, S 39%"}, {"frequency_cm-1": 159, "symmetry": "Au (∥ b)", "relative_intensity": 0, "raman_active": false, "kinetic_energy": "S 77%, P 16%", "motion": "stretches Ag–S"}, {"frequency_cm-1": 170, "symmetry": "Au (∥ b)", "relative_intensity": 6, "raman_active": false, "kinetic_energy": "S 72%, Y 17%"}, {"frequency_cm-1": 172, "symmetry": "Ag", "relative_intensity": null, "raman_active": true, "kinetic_energy": "S 88%", "motion": "turns PS₄ groups"}, {"frequency_cm-1": 183, "symmetry": "Bu (⊥ b)", "relative_intensity": 1, "raman_active": false, "kinetic_energy": "S 95%", "motion": "bends PS₄ groups"}, {"frequency_cm-1": 189, "symmetry": "Au (∥ b)", "relative_intensity": 2, "raman_active": false, "kinetic_energy": "S 85%"}, {"frequency_cm-1": 193, "symmetry": "Bg", "relative_intensity": null, "raman_active": true, "kinetic_energy": "S 82%"}, {"frequency_cm-1": 194, "symmetry": "Bu (⊥ b)", "relative_intensity": 1, "raman_active": false, "kinetic_energy": "S 84%", "motion": "turns PS₄ groups"}, {"frequency_cm-1": 198, "symmetry": "Bg", "relative_intensity": null, "raman_active": true, "kinetic_energy": "S 83%", "motion": "stretches Ag–S"}, {"frequency_cm-1": 209, "symmetry": "Ag", "relative_intensity": null, "raman_active": true, "kinetic_energy": "S 79%", "motion": "stretches Ag–S"}, {"frequency_cm-1": 215, "symmetry": "Ag", "relative_intensity": null, "raman_active": true, "kinetic_energy": "S 88%", "motion": "bends PS₄ groups"}, {"frequency_cm-1": 216, "symmetry": "Bu (⊥ b)", "relative_intensity": 4, "raman_active": false, "kinetic_energy": "S 68%, Y 17%", "motion": "stretches Ag–S"}, {"frequency_cm-1": 218, "symmetry": "Bg", "relative_intensity": null, "raman_active": true, "kinetic_energy": "S 74%", "motion": "stretches Ag–S"}, {"frequency_cm-1": 223, "symmetry": "Au (∥ b)", "relative_intensity": 13, "raman_active": false, "kinetic_energy": "S 73%, Y 22%"}, {"frequency_cm-1": 257, "symmetry": "Bg", "relative_intensity": null, "raman_active": true, "kinetic_energy": "S 86%", "motion": "bends PS₄ groups"}, {"frequency_cm-1": 257, "symmetry": "Bu (⊥ b)", "relative_intensity": 11, "raman_active": false, "kinetic_energy": "S 88%", "motion": "bends PS₄ groups"}, {"frequency_cm-1": 260, "symmetry": "Ag", "relative_intensity": null, "raman_active": true, "kinetic_energy": "S 93%", "motion": "bends PS₄ groups"}, {"frequency_cm-1": 264, "symmetry": "Bu (⊥ b)", "relative_intensity": 0, "raman_active": false, "kinetic_energy": "S 91%", "motion": "bends PS₄ groups"}, {"frequency_cm-1": 264, "symmetry": "Au (∥ b)", "relative_intensity": 2, "raman_active": false, "kinetic_energy": "S 91%", "motion": "bends PS₄ groups"}, {"frequency_cm-1": 268, "symmetry": "Au (∥ b)", "relative_intensity": 4, "raman_active": false, "kinetic_energy": "S 90%", "motion": "bends PS₄ groups"}, {"frequency_cm-1": 272, "symmetry": "Ag", "relative_intensity": null, "raman_active": true, "kinetic_energy": "S 87%", "motion": "bends PS₄ groups"}, {"frequency_cm-1": 273, "symmetry": "Bg", "relative_intensity": null, "raman_active": true, "kinetic_energy": "S 85%", "motion": "bends PS₄ groups"}, {"frequency_cm-1": 273, "symmetry": "Ag", "relative_intensity": null, "raman_active": true, "kinetic_energy": "S 94%", "motion": "bends PS₄ groups"}, {"frequency_cm-1": 274, "symmetry": "Bg", "relative_intensity": null, "raman_active": true, "kinetic_energy": "S 89%", "motion": "bends PS₄ groups"}, {"frequency_cm-1": 275, "symmetry": "Bu (⊥ b)", "relative_intensity": 15, "raman_active": false, "kinetic_energy": "S 84%", "motion": "bends PS₄ groups"}, {"frequency_cm-1": 284, "symmetry": "Au (∥ b)", "relative_intensity": 0, "raman_active": false, "kinetic_energy": "S 94%", "motion": "bends PS₄ groups"}, {"frequency_cm-1": 304, "symmetry": "Bg", "relative_intensity": null, "raman_active": true, "kinetic_energy": "S 89%", "motion": "bends PS₄ groups"}, {"frequency_cm-1": 309, "symmetry": "Au (∥ b)", "relative_intensity": 21, "raman_active": false, "kinetic_energy": "S 88%", "motion": "bends PS₄ groups"}, {"frequency_cm-1": 309, "symmetry": "Bu (⊥ b)", "relative_intensity": 7, "raman_active": false, "kinetic_energy": "S 87%", "motion": "bends PS₄ groups"}, {"frequency_cm-1": 312, "symmetry": "Ag", "relative_intensity": null, "raman_active": true, "kinetic_energy": "S 94%", "motion": "bends PS₄ groups"}, {"frequency_cm-1": 409, "symmetry": "Au (∥ b)", "relative_intensity": 1, "raman_active": false, "kinetic_energy": "S 99%", "motion": "stretches P–S symmetrically"}, {"frequency_cm-1": 411, "symmetry": "Bg", "relative_intensity": null, "raman_active": true, "kinetic_energy": "S 99%", "motion": "stretches P–S symmetrically"}, {"frequency_cm-1": 411, "symmetry": "Bu (⊥ b)", "relative_intensity": 2, "raman_active": false, "kinetic_energy": "S 98%", "motion": "stretches P–S symmetrically"}, {"frequency_cm-1": 413, "symmetry": "Ag", "relative_intensity": null, "raman_active": true, "kinetic_energy": "S 98%", "motion": "stretches P–S symmetrically"}, {"frequency_cm-1": 522, "symmetry": "Ag", "relative_intensity": null, "raman_active": true, "kinetic_energy": "P 61%, S 38%", "motion": "stretches P–S antisymmetrically"}, {"frequency_cm-1": 524, "symmetry": "Bg", "relative_intensity": null, "raman_active": true, "kinetic_energy": "P 63%, S 36%", "motion": "stretches P–S antisymmetrically"}, {"frequency_cm-1": 524, "symmetry": "Au (∥ b)", "relative_intensity": 9, "raman_active": false, "kinetic_energy": "P 61%, S 39%", "motion": "stretches P–S antisymmetrically"}, {"frequency_cm-1": 527, "symmetry": "Bu (⊥ b)", "relative_intensity": 68, "raman_active": false, "kinetic_energy": "P 63%, S 37%", "motion": "stretches P–S antisymmetrically"}, {"frequency_cm-1": 535, "symmetry": "Ag", "relative_intensity": null, "raman_active": true, "kinetic_energy": "P 60%, S 40%", "motion": "stretches P–S antisymmetrically"}, {"frequency_cm-1": 541, "symmetry": "Bg", "relative_intensity": null, "raman_active": true, "kinetic_energy": "P 58%, S 41%", "motion": "stretches P–S antisymmetrically"}, {"frequency_cm-1": 543, "symmetry": "Au (∥ b)", "relative_intensity": 100, "raman_active": false, "kinetic_energy": "P 62%, S 38%", "motion": "stretches P–S antisymmetrically"}, {"frequency_cm-1": 543, "symmetry": "Bu (⊥ b)", "relative_intensity": 48, "raman_active": false, "kinetic_energy": "P 59%, S 40%", "motion": "stretches P–S antisymmetrically"}, {"frequency_cm-1": 568, "symmetry": "Bu (⊥ b)", "relative_intensity": 56, "raman_active": false, "kinetic_energy": "P 62%, S 37%", "motion": "stretches P–S antisymmetrically"}, {"frequency_cm-1": 572, "symmetry": "Ag", "relative_intensity": null, "raman_active": true, "kinetic_energy": "P 63%, S 37%", "motion": "stretches P–S antisymmetrically"}, {"frequency_cm-1": 574, "symmetry": "Au (∥ b)", "relative_intensity": 16, "raman_active": false, "kinetic_energy": "P 61%, S 39%", "motion": "stretches P–S antisymmetrically"}, {"frequency_cm-1": 576, "symmetry": "Bg", "relative_intensity": null, "raman_active": true, "kinetic_energy": "P 62%, S 38%", "motion": "stretches P–S antisymmetrically"}]}, "ground_state": {"method": "r²SCAN", "program": "dft", "energy_above_hull_meV_per_atom": 0, "magnetic_order": "none"}, "notes_on_the_results": {"notes": ["The Born charges, as means over directions and each element's atoms, are 1.13 for Ag, 3.44 for Y, 2.62 for P and −1.51 for S. A line's dipole needn't follow from the mean Born charges, since their principal values run from 0.83 to 1.42 for Ag, from 2.32 to 4.25 for Y, from 1.44 to 3.32 for P and from −2.51 to −0.63 for S."]}, "run_times": {"this_property": ["r²SCAN DFPT Γ-point phonons, permittivity and Born charges with their ground state (28 atoms, 3×3×3 k-mesh, further k-points of its own for the field's response): 2.5 min on 16 vCPUs (AMD EPYC)."]}}